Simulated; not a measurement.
{"title": "Ag dissolved in Ti₂N", "series": ["Ag in conducting nitrides, between the sites", "Ag in conducting nitrides, on a metal's site", "Ag in conducting nitrides, on a non-metal's site", "Guests in Ti₂N, between the sites", "Guests in Ti₂N, on the N site", "Guests in Ti₂N, on the Ti site"], "method": "Plane-wave PAW DFT in our DFT code, in a neutral periodic cell of the ideal crystal, of fixed size, at 0 K, with no zero-point energy or spin–orbit coupling. The learned potential PET-MAD-S 1.6 proposed starting structures, and gives none of the values. r²SCAN relaxed them with quicker settings: a 2×2×2 k-mesh, a smearing of 0.2 eV, coarser grids, larger cores for a host's late metals, and plane waves that fade out around 390 eV. r²SCAN's energies are single points at those structures, on a 6×6×6 mesh (interpolated from a coarser one) with that cutoff at 510 eV and a search for lower electronic and magnetic states, and are extrapolated from a smearing of 0.1 eV to none. PBEsol, RPBE and optB86b-vdW gave single points on the coarse mesh, with spin only where r²SCAN has moments and with those structures stretched to each one's own lattice, and take r²SCAN's correction for the mesh.", "definitions": "A solution energy is that of putting one guest atom in the crystal, and is positive where that costs energy. The guest comes from face-centred cubic Ag. A removed host atom goes to a reservoir at either of two limits. Each is where the host meets that pure element (hexagonal close-packed Ti; N₂ gas) or, if that comes first, where the other element's vacancies cost nothing. Each method has its own limits, which are named as in r²SCAN. These are outer bounds, which ignore antisites, the host's other compounds and any that the guest would form. A relaxation volume is by how much the defect would swell the crystal at a fixed shape (which the bulk modulus also assumes), from the cell's pressure. The strain energy is roughly what that swelling would take off the solution energy, and hasn't been taken off. A route's highest saddle includes the making of any vacancy, and so is its activation energy in equilibrium, along its easiest direction. Routes and sites that aren't listed aren't compared, and may be lower.", "known_errors": "These solution energies haven't been checked against measurements. Interstitials' barriers in compounds haven't been checked against measurements. In compounds, activation energies were on average 51% off the measured ones, and 9 of 10 were too high. That misses our mark for the values. In tests, a final mesh 1.6 times as dense moved 9 solution energies by 0.03 eV on average (0.9% of their size, and 0.06 eV at most). Cells of twice the size moved 15 solution energies by 0.05 eV on average (1.4% of their size, and 0.19 eV at most). VASP in our DFT code's place moved 9 solution energies by 0.01 eV on average (0.3% of their size, and 0.03 eV at most).", "doubts": ["Some of these results are doubtful; see the notes after them."], "host": {"name": "Ti₂N", "structure": "anti-rutile", "space_group": "P4_2/mnm (136)", "r²SCAN lattice constants, Å": [4.935, 4.935, 3.023], "r²SCAN bulk modulus, GPa": 217, "supercell": "96 sites, at least 11.57 Å from their images", "formation energy, eV per atom": {"r²SCAN": -1.47, "PBEsol": -1.47, "RPBE": -1.18, "optB86b-vdW": -1.45}, "r²SCAN chemical potentials, in eV from the pure elements'": {"Ti-rich": {"Ti": 0.0, "N": -4.4}, "N-rich": {"Ti": -2.2, "N": 0.0}}}, "sites": {"on the Ti site": {"solution energy, eV": {"against pure Ti": {"r²SCAN": 4.25, "PBEsol": 4.17, "RPBE": 3.98, "optB86b-vdW": 4.12}, "Ti-rich": {"r²SCAN": 4.25, "PBEsol": 4.17, "RPBE": 3.98, "optB86b-vdW": 4.12}, "N-rich": {"r²SCAN": 2.05, "PBEsol": 1.97, "RPBE": 2.21, "optB86b-vdW": 1.94}}, "agreement": "r²SCAN, PBEsol, RPBE and optB86b-vdW put its value against pure Ti from 3.98 to 4.25 eV, a spread of 6% of r²SCAN's value.", "in r²SCAN": {"guest's nearest atoms' distances, Å": {"N": [2.21, 2.27, 2.27], "Ti": [2.86, 2.86]}, "guest's moment, μB": 0.0, "relaxation volume, Å³": 4.2, "those distances in the perfect crystal, Å": {"N": [2.07, 2.07, 2.07]}, "guest's distance from the site, Å": 0.16, "largest move of a host atom, Å": 0.19, "strain energy of the fixed cell, eV": 0.01, "atoms around the guest (x y z from it, Å)": "N -1.67 -1.44 0.00; N 1.03 1.25 -1.59; N 1.03 1.25 1.59; Ti -0.58 -2.37 -1.49; Ti -0.58 -2.37 1.49; Ti 2.43 -0.27 -1.53; Ti 2.43 -0.27 1.53; Ti 1.93 2.16 0.00; Ti -2.56 -0.34 -1.49; Ti -2.56 -0.34 1.49; Ti -0.04 0.16 -3.04; Ti -0.04 0.16 3.04; Ti -0.50 2.61 -1.52; Ti -0.50 2.61 1.52; Ti 1.94 -2.79 0.00"}}, "on the N site": {"solution energy, eV": {"against pure N": {"r²SCAN": 9.3, "PBEsol": 9.21, "RPBE": 8.34, "optB86b-vdW": 9.04}, "Ti-rich": {"r²SCAN": 4.9, "PBEsol": 4.79, "RPBE": 4.79, "optB86b-vdW": 4.69}, "N-rich": {"r²SCAN": 9.3, "PBEsol": 9.21, "RPBE": 8.34, "optB86b-vdW": 9.04}}, "agreement": "r²SCAN, PBEsol, RPBE and optB86b-vdW put its value against pure N from 8.34 to 9.30 eV, a spread of 10% of r²SCAN's value.", "in r²SCAN": {"guest's nearest atoms' distances, Å": {"Ti": [2.24, 2.34, 2.34, 2.56]}, "guest's moment, μB": 0.0, "relaxation volume, Å³": 17.1, "those distances in the perfect crystal, Å": {"Ti": [2.07, 2.07, 2.07, 2.07, 2.07, 2.07]}, "guest's distance from the site, Å": 1.54, "largest move of a host atom, Å": 0.73, "strain energy of the fixed cell, eV": 0.17, "atoms around the guest (x y z from it, Å)": "Ti -2.21 0.38 0.00; Ti 1.26 0.67 1.86; Ti 1.26 0.67 -1.86; Ti 1.54 -2.05 0.00; Ti -1.10 -2.37 1.49; Ti -1.10 -2.37 -1.49; N 2.48 -0.98 1.53; N 2.48 -0.98 -1.53; Ti -1.07 2.56 1.55; Ti -1.07 2.56 -1.55; N -2.64 -0.94 -1.52; N -2.64 -0.94 1.52; Ti 1.38 2.97 0.00; Ti -1.54 0.09 2.99; Ti -1.54 0.09 -2.99; N -0.06 -3.38 0.00; Ti 3.41 0.06 0.00; N -0.07 1.56 3.09; N -0.07 1.56 -3.09"}}, "added, as an interstitial": {"solution energy, eV": {"r²SCAN": 5.53, "PBEsol": 5.31, "RPBE": 5.38, "optB86b-vdW": 5.16}, "agreement": "r²SCAN, PBEsol, RPBE and optB86b-vdW put it from 5.16 to 5.53 eV, a spread of 7% of r²SCAN's value.", "in r²SCAN": {"form": "The guest lies off the sites, 1.93 Å from the nearest.", "guest's nearest atoms' distances, Å": {"Ti": [2.36, 2.36, 2.36, 2.36, 2.85, 2.85, 2.85, 2.85], "N": [2.65, 2.65, 2.65, 2.65]}, "guest's moment, μB": 0.0, "relaxation volume, Å³": 15.5, "atoms around the guest (x y z from it, Å)": "Ti 1.29 1.78 -0.85; Ti 1.78 -1.29 0.85; Ti -1.78 1.29 0.85; Ti -1.29 -1.78 -0.85; N 2.54 -0.02 -0.74; N 0.01 2.54 0.74; N -0.02 -2.54 0.74; N -2.54 0.02 -0.74; Ti 0.98 1.46 2.24; Ti 1.46 -0.98 -2.24; Ti -0.98 -1.46 2.24; Ti -1.46 0.98 -2.24; N 2.50 -0.01 2.28; N -0.02 -2.50 -2.28; N 0.01 2.50 -2.28; N -2.50 0.01 2.28", "strain energy of the fixed cell, eV": 0.14}}}, "compared": {"Ti-rich": {"lowest of these sites": {"r²SCAN": "Ti site", "PBEsol": "Ti site", "RPBE": "Ti site", "optB86b-vdW": "Ti site"}, "each route's highest saddle over the guest on its lowest site, eV": {"as an interstitial": {"r²SCAN": 1.72, "PBEsol": 1.6, "RPBE": 1.82, "optB86b-vdW": 1.48}, "by Ti vacancies": {"r²SCAN": 5.56, "PBEsol": 5.83, "RPBE": 5.05, "optB86b-vdW": 5.57}}, "lowest of these routes": {"r²SCAN": "as an interstitial", "PBEsol": "as an interstitial", "RPBE": "as an interstitial", "optB86b-vdW": "as an interstitial"}}, "N-rich": {"lowest of these sites": {"r²SCAN": "Ti site", "PBEsol": "Ti site", "RPBE": "Ti site", "optB86b-vdW": "Ti site"}, "each route's highest saddle over the guest on its lowest site, eV": {"as an interstitial": {"r²SCAN": 3.92, "PBEsol": 3.81, "RPBE": 3.6, "optB86b-vdW": 3.65}, "by Ti vacancies": {"r²SCAN": 3.36, "PBEsol": 3.62, "RPBE": 3.28, "optB86b-vdW": 3.39}}, "lowest of these routes": {"r²SCAN": "by Ti vacancies", "PBEsol": "by Ti vacancies", "RPBE": "by Ti vacancies", "optB86b-vdW": "by Ti vacancies"}}}, "notes_on_the_results": {"doubts": ["The route by Ti vacancies has doubts, which its own record lists."]}, "run_times": ["r²SCAN relaxation of the perfect supercell, in our DFT code (96 atoms): 59 s on 16 vCPUs (AMD EPYC).", "r²SCAN single points at the full cutoff, on the fine mesh with a search for lower electronic states, and on the coarse mesh, in our DFT code, 7 runs (96 to 97 atoms): 753 to 1,086 s each on 16 vCPUs (AMD EPYC, Intel Xeon).", "single points in PBEsol, RPBE, optB86b-vdW, in our DFT code, 4 runs (96 to 97 atoms): 85 to 751 s each on 8 vCPUs (AMD EPYC).", "relaxations of a reference crystal or molecule in each functional, in our DFT code, 8 runs (2 to 6 atoms): 6 to 43 s each on 8 vCPUs (AMD EPYC).", "a search for single sites' forms with the learned potential PET-MAD-S 1.6, which only proposes structures, 2 runs (96 atoms): 130 to 344 s each on 4 vCPUs (AMD EPYC).", "r²SCAN relaxations of one site, in our DFT code, 2 runs (96 atoms): 137 to 335 s each on 8 vCPUs (AMD EPYC).", "a search for forms and paths with the learned potential PET-MAD-S 1.6, which only proposes structures (97 atoms): 1,165 s on 8 vCPUs (AMD EPYC).", "a stretch of the search for the lowest path, which is many r²SCAN relaxations and elastic bands, in our DFT code (97 atoms): 1,895 s on 16 vCPUs (AMD EPYC).", "single points in HSE06, in our DFT code (97 atoms): 38 s on one H200."]}